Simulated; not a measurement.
{"formula": "C20H14N2O8", "space_group": "P-1", "property": "point defect", "of": {"defect": "S on O's site", "site": ["O", "2i", 0.005, 0.8409, 0.1117]}, "method": {"name": "r²SCAN+rVV10 supercell at one k-point, searched from several starting structures in PBEsol, corrected for its size, and set against HSE06's band edges", "program": "VASP 6.6.1, with our DFT code for the band edges and the permittivity, and pydefect 0.10.1 for the correction"}, "notes": ["Charges from +2 to −2 were calculated, in a supercell of 132 atoms whose images lie 10.9 Å apart. There, at one mean-value k-point, away from Γ, VASP relaxed 16 defect structures with PBEsol, and then, with r²SCAN+rVV10, the best at each charge that the defect held. A relaxation stops, often at its first step in the second functional, once it is predicted to gain under 4 meV more in the first or 8 meV in the second, and that gain is counted. One that runs out of steps may have up to 50 meV left. The size correction (after Kumagai and Oba) uses a static permittivity of 3.3 to 8.5 by axis. Of three sites it is on the one that is lowest at a charge of 0, by 0.26 and 0.28 eV in PBEsol. Its other charges were started only there, and on another site its levels may differ. Of the four sites that O has, only three were calculated.", "An electron that might trap itself beside it wasn't sought. Only the nearest neighbours are listed, so longer bonds may be left out."], "caution": "Some of these results are doubtful; see the notes after them.", "values": {"host_band_gap_eV": 2.29, "stable_charges": [0], "transition_levels": [], "formation_energy_with_fermi_level_at_valence_band_top_eV": {"0": 0.39}, "formation_energy_with_fermi_level_in_mid_gap_eV": 0.39, "growth_for_these_energies": {"chemical_potentials_from_elements_at_0_K_eV": {"S": 0.0, "O": -2.08}, "in_equilibrium_with": ["the phases into which the crystal would decompose, in its place", "elemental C", "elemental S", "solid H₂O from the Materials Project", "solid NH₄HCO₃ from the Materials Project", "solid CO₂ from the Materials Project"]}}, "structure": {"cell": {"a": 3.629, "b": 10.012, "c": 12.196, "alpha": 67.95, "beta": 83.53, "gamma": 84.18}, "sites": [["C", "2i", 0.034, 0.2123, 0.2861], ["C", "2i", 0.0462, 0.659, 0.321], ["C", "2i", 0.0966, 0.9774, 0.4589], ["C", "2i", 0.1134, 0.7295, 0.1888], ["C", "2i", 0.1142, 0.29, 0.1677], ["C", "2i", 0.1684, 0.0673, 0.3347], ["C", "2i", 0.2879, 0.5373, 0.3171], ["C", "2i", 0.3677, 0.6018, 0.1907], ["C", "2i", 0.3788, 0.0071, 0.2588], ["C", "2i", 0.4502, 0.0898, 0.1403], ["H", "2i", 0.015, 0.4016, 0.1253], ["H", "2i", 0.1345, 0.7344, 0.6615], ["H", "2i", 0.2092, 0.8664, 0.4832], ["H", "2i", 0.2754, 0.3869, 0.4774], ["H", "2i", 0.3796, 0.2961, 0.0092], ["H", "2i", 0.3846, 0.9501, 0.9219], ["H", "2i", 0.4926, 0.8962, 0.2929], ["O", "2i", 0.005, 0.8409, 0.1117], ["O", "2i", 0.1418, 0.3043, 0.6015], ["O", "2i", 0.4095, 0.4147, 0.3936], ["O", "2i", 0.4344, 0.4323, 0.8861], ["N", "2i", 0.3186, 0.2281, 0.0985]], "relaxed_in": "r²SCAN+rVV10", "starting_structure": "a measured one from the Crystallography Open Database"}, "ground_state": {"method": "r²SCAN+rVV10", "program": "our DFT code", "energy_above_hull_meV_per_atom": 295, "magnetic_order": "none"}, "notes_on_the_results": {"notes": ["Aligned by the mean electrostatic potential, HSE06's valence-band top lies 0.76 eV below r²SCAN+rVV10's, and its conduction-band bottom 0.34 eV above r²SCAN+rVV10's, whose gap is 1.18 eV with the supercell's settings. Unless it is said below, a deep level stays put while those edges move, so its depth changes by that edge's shift.", "At a charge of 0, it has 1 C at 1.62 Å, where O had 1 C at 1.22 Å. At a charge of +1 the defect has the localised hole. 45% of its orbital is on one S, with 22% in all on three O and 13% in all on two C, up to 4.9 Å away. The S's bond to C, of 1.62 Å, hardly changes. Another bond of 1.06 Å, between one H and one O, lengthens by 0.38 Å. Farther out, one H at 5.54 Å moves most, by 0.44 Å outwards.", "By these energies the crystal can't form from H₂, N₂ and O₂ at 1000 K and 1 bar (−0.71 eV for H, −1.03 eV for N and −1.10 eV for O), so, of the growths that its competing phases allow, the one that needs the least of those gases is taken, whether or not it is the best. These energies put the crystal 295 meV per atom above its competing phases of other formulas, so it is taken as level with them, which narrows the chemical potentials' range or fixes them.", "The following capture's numbers are only for information, and aren't settled, since the energy of one of its two charges isn't. At a charge of +1 the defect can capture an electron from the conduction-band bottom, which frees 1.59 eV. The atoms then move, by 2.4 amu^½ Å in mass-weighted distance, and give 0.51 eV to phonons, so the emission peaks at 1.08 eV. Of that relaxation, 0.21 eV is the correction for the cell's size, mostly for the ions' polarisation beyond it. The motion and its forces are only those within the cell. By the forces that set off that motion, the phonons' mean energy is 157 meV, and so the Huang–Rhys factor is 3.3. That makes the band 0.67 eV wide at half its height in the cold, and 0.67 eV at 300 K. The two states' parabolas cross 0.56 eV up, which is the classical barrier to capture without light. Any error in HSE06's gap passes into these energies.", "A hole traps itself beside it by 0.70 eV, and in the perfect crystal by 0.70 eV, so the defect hardly binds it, and the energy and levels at a charge of +1 aren't counted.", "These numbers aren't settled, and are only for information. With the Fermi level at the valence-band top, the formation energy came out at −0.31 eV at a charge of +1. A localised carrier's energy is from an orbital of the distorted cell without it, and moves with its band edge from r²SCAN to HSE06. Counted from the valence-band top, the runs put the level (+1/0) at 0.70 eV.", "No growth is in equilibrium with so unstable a crystal. Its own atoms' chemical potentials are on average 0.30 eV higher than those that are used, and one element's may be many times that, which would shift the formation energies, but not the levels. The supercell's shape and volume were held, and the strain around this S reaches its images, so the formation energies may be too high or too low.", "The remaining notes are on the crystal's structure and ground state.", "Its volume ends 6% smaller than in the measured structure from which it began. The calculation leaves out thermal and zero-point expansion.", "In our tests on crystals of molecules, so narrow a gap in r²SCAN+rVV10 was typically 25 to 40% narrower than HSE06's, which may itself be too narrow."], "on_the_method": {"known_error": "This sort of defect wasn't checked systematically, but donors' levels deeper than 0.1 eV were 0.4 eV from measured ones on average, and anion vacancies' 0.6 eV; formation energies were 0.5 eV off for Schottky and Frenkel pairs, nearly all in halides, and a like calculation of neutral oxygen vacancies was 0.8 eV off."}}, "run_times": {"this_property": ["Our DFT code, r²SCAN single point, 2 runs (44 atoms): 5 s (32 k-points) and 15 s (108 k-points) on 16 vCPUs (AMD EPYC).", "Our DFT code, r²SCAN single point with band energies, 3 runs (44 atoms): from 5 s (48 k-points, bands at 4 k-points) to 20 s (32 k-points, bands at 106 k-points) on 16 vCPUs (AMD EPYC), summing to 37 s.", "Our DFT code, HSE06 single point with band energies (44 atoms, 48 k-points, bands at 2 k-points): 3.6 min on 32 vCPUs (Intel Xeon).", "Our DFT code, r²SCAN DFPT Γ-point phonons, permittivity and Born charges with their ground state (44 atoms, 60 k-points, further k-points of its own for the field's response): 96 s on 16 vCPUs (AMD EPYC).", "pydefect, finite-size charge corrections, 27 runs: 2 to 10 s each on 4 vCPUs, summing to 2.3 min.", "Its runs, timed or not, include those on the perfect crystal, and any on an element, but not those behind its hull of competing phases."]}}